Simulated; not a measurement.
{"formula": "BaMo6Te6", "space_group": "P-6", "property": "Bader charges", "method": {"name": "r²SCAN+rVV10, with Bader's analysis of the density", "program": "our DFT code", "known_error": "In our tests on over 100 crystals, our DFT code's and VASP's mean charges of an element differed by 0.01 e in the median, and by about 0.3 e at most, in perchlorates, where our DFT code's match a calculation with all the electrons."}, "notes": ["Sites are numbered by element in the order of the structure's list, and are given only where an element's atoms differ by 0.05 e or more.", "A Bader charge is not an oxidation state: in a salt it's usually smaller, and in an alloy it also counts how the atoms share the space.", "Our own script averages the atoms' charges, and gives any maximum of the density on a bond between two like atoms of a non-metal or metalloid to those atoms.", "Electrons between the atoms, as in an electride, count as an atom's unless the density has a maximum there.", "The values leave out spin–orbit coupling."], "caution": "The crystal's structure or ground state is in some doubt; see the notes after the results.", "values": {"mean_charges_e": {"Ba": 1.37, "Mo": 0.47, "Te": -0.7}, "charges_of_unlike_sites_e": {"Te1": -0.64, "Te2": -0.76}, "mean_basin_volumes_Å3": {"Ba": 27.1, "Mo": 15.3, "Te": 38.4}}, "structure": {"cell": {"a": 9.45, "c": 4.59}, "sites": [["Ba", "1a", 0, 0, 0], ["Mo", "3j", 0.192, 0.4923, 0], ["Mo", "3k", 0.1583, 0.6354, 0.5], ["Te", "3j", 0.4065, 0.3646, 0], ["Te", "3k", 0.0244, 0.2946, 0.5]], "relaxed_in": "r²SCAN+rVV10", "starting_structure": "a calculated one from the Alexandria database"}, "ground_state": {"method": "r²SCAN+rVV10", "program": "our DFT code", "energy_above_hull_meV_per_atom": 0, "magnetic_order": "none"}, "notes_on_the_results": {"notes": ["The remaining notes are on the crystal's structure and ground state.", "The ground state's bands, in r²SCAN+rVV10, touch or overlap only slightly, and that functional can close a real gap."]}, "run_times": {"this_property": ["Our DFT code, r²SCAN+rVV10 single point with Bader charges (13 atoms, 297 k-points): 25 s on 16 vCPUs (AMD EPYC)."]}}